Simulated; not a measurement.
{"formula": "Ba2SrTeO6", "space_group": "R-3", "property": "electronic permittivity and Born charges", "method": {"name": "HSE06 perturbation theory, with the ions held, on the structure from r²SCAN", "program": "dft", "known_error": "In our tests of HSE06 on 19 crystals without moments, the electronic permittivity was typically 2% from the measured one, and at worst 35% too low."}, "notes": ["The indices and the reflectance, at normal incidence, hold well below the gap and above the vibrations, and the polarisability is by Clausius and Mossotti's relation. A single permittivity is a mean over directions, and the single index and the reflectance follow from the mean electronic permittivity. The principal indices are listed lowest first, and the birefringence is their spread.", "Tensors have x along a and y in the plane of a and b, and a Born tensor is that of the atom at its site's listed position, with a row for each direction of the field.", "The structure's stability wasn't tested in HSE06.", "The values leave out spin–orbit coupling.", "The remaining notes are on the crystal's structure and ground state.", "The gap in r²SCAN is typically 20 to 30% too narrow, by our tests."], "values": {"electronic_permittivity": 3.5, "refractive_index": 1.87, "principal_refractive_indices": [1.864, 1.874, 1.874], "birefringence": 0.01, "reflectance_below_the_gap": 0.092, "electronic_polarisability_Å3_per_formula_unit": 17.3, "electronic_permittivity_tensor": [[3.51, 0, 0], [0, 3.51, 0], [0, 0, 3.47]], "born_charges_e": [{"site": "Ba", "mean": 2.7, "tensor": [[2.73, 0.04, 0], [-0.04, 2.73, 0], [0, 0, 2.63]]}, {"site": "Sr", "mean": 2.77, "tensor": [[2.81, -0.13, 0], [0.13, 2.81, 0], [0, 0, 2.68]]}, {"site": "Te", "mean": 4.94, "tensor": [[4.92, -0.06, 0], [0.06, 4.92, 0], [0, 0, 4.99]]}, {"site": "O", "mean": -2.18, "tensor": [[-2.23, -0.31, 0.36], [-0.34, -2.17, 0.32], [0.38, 0.31, -2.16]]}]}, "structure": {"cell": {"a": 6.113, "c": 14.745}, "sites": [["Ba", "6c", 0, 0, 0.2516], ["Sr", "3a", 0, 0, 0], ["Te", "3b", 0, 0, 0.5], ["O", "18f", 0.0399, 0.4721, 0.2422]], "relaxed_in": "r²SCAN", "starting_structure": "a calculated one from the Materials Project"}, "ground_state": {"method": "r²SCAN", "program": "dft", "energy_above_hull_meV_per_atom": 0, "magnetic_order": "none"}, "run_times": {"this_property": ["HSE06 single point (10 atoms, 16 k-points): 10 s on 16 vCPUs (AMD EPYC).", "HSE06 DFPT permittivity and Born charges with their ground state (10 atoms, 16 k-points, 32-point k-mesh for the field's response in a reduced basis, 2×2×2 k-mesh for the exact exchange in that response): 10 min on 16 vCPUs (AMD EPYC).", "Together these used 2.8 vCPU-hours."]}}